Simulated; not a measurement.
{"formula": "Ba4Ti3O10", "space_group": "Fmm2", "property": "point defect", "of": {"defect": "Ta on Ti's site", "site": ["Ti", "4a", 0, 0, 0.4855]}, "method": {"name": "HSE06 supercell at one k-point, with the atoms held where r²SCAN left them after a search in PBEsol, and corrected for its size", "program": "VASP 6.6.1, with our DFT code for the band gap and the permittivities, and pydefect 0.10.1 for the correction", "known_error": "Twenty donors' levels were 0.13 eV from measured ones on average, but the eight deeper than 0.1 eV were 0.3 off and the worst 1.2."}, "notes": ["Charges from +1 to −1 were calculated, in a supercell of 85 atoms whose images lie 9.0 Å apart. There, at one mean-value k-point, away from Γ, VASP relaxed eleven defect structures with PBEsol, and then, with r²SCAN, the best at each charge that the defect held. A relaxation stops, often at its first step in the second functional, once it is predicted to gain under 4 meV more in the first or 8 meV in the second, and that gain is counted. One that runs out of steps may have up to 50 meV left. The size correction (after Kumagai and Oba) uses a static permittivity of 29 to 44 by axis. Of two sites it is on the one that is lowest at a charge of +1, by 0.11 eV in PBEsol. Its other charges were started only there, and on another site its levels may differ.", "Only the nearest neighbours are listed, so longer bonds may be left out.", "In such a compound of Ti, HSE06's gap may be too wide as well as too narrow, and the levels' depths err with it.", "The remaining notes are on the crystal's structure and ground state.", "The gap in r²SCAN is typically 20 to 30% too narrow, by our tests."], "caution": "Some of these results are doubtful; see the notes after them.", "values": {"host_band_gap_eV": 3.84, "stable_charges": null, "transition_levels": [{"charges": "+1/0", "above_valence_band_eV": null, "below_conduction_band_eV": null}]}, "structure": {"cell": {"a": 5.701, "b": 29.168, "c": 5.722}, "sites": [["Ba", "8c", 0, 0.0677, 0], ["Ba", "8c", 0, 0.2016, 0.0016], ["Ti", "4a", 0, 0, 0.4855], ["Ti", "8c", 0, 0.1374, 0.4879], ["O", "8c", 0, 0.068, 0.5158], ["O", "8c", 0, 0.2036, 0.5152], ["O", "8d", 0.244, 0, 0.2691], ["O", "16e", 0.2446, 0.1369, 0.2669]], "relaxed_in": "r²SCAN", "starting_structure": "a calculated one from the Materials Project"}, "ground_state": {"method": "r²SCAN", "program": "our DFT code", "energy_above_hull_meV_per_atom": 3, "magnetic_order": "none"}, "notes_on_the_results": {"notes": ["VASP then ran HSE06 on two of the defect's structures and on the perfect cell, with the atoms held. Those are the states that were stable in r²SCAN or might become so, with any other spin that lay lowest in PBEsol but that neither of the two could hold, and the hybrid hasn't tested any other charge. The valence-band top is the perfect cell's highest level, moved by r²SCAN's step from its k-point to the true top, and the gap of 3.8 eV is HSE06's by our DFT code.", "The study in r²SCAN has these doubts. An electron traps itself beside it by 0.18 eV, and in the perfect crystal by 0.37 eV, so the defect hardly binds it, and the energy and levels at a charge of 0 aren't counted. The hybrid ran only on its structures, so a level beside a charge of 0 isn't settled here either.", "As the Fermi level rises through the gap, the defect's charge seems to go from +1 to 0. (+1/0) isn't settled, and came out 3.60 eV above the valence-band top and 0.24 eV below the conduction-band bottom. No negative state was found to be stable in the gap (but no starting structure put a second electron into the first one's distortion).", "Counting from the valence-band top, the study from r²SCAN's energies, in the same gap, has (+1/0) at 3.66 eV. That study's energy at a charge of 0 isn't plain r²SCAN's, whose self-interaction tends to spread a carrier. The trapped electron's energy is taken from its orbital, as calculated in the same structure without that carrier. Not all of that study's levels are settled.", "At a charge of +1, it has 6 O at 1.95 to 2.08 Å, where Ti had 6 O at 1.86 to 2.18 Å. At a charge of 0, with one unpaired electron and 61% of the atoms' spin on one Ti, it has 6 O at 1.96 to 2.07 Å, where Ti had 6 O at 1.86 to 2.18 Å.", "At a charge of 0, HSE06 leaves a force of 0.7 eV/Å, net of any in the perfect cell, on an atom, so that state might gain up to some tenths of an eV by relaxing.", "Where Ta has a partly filled d or f shell, its levels are less sure, since its structures and spins come from semilocal functionals, and a hybrid too can misplace such a shell. At a charge of −1 the extra electrons spread widely from each of the search's usual starting structures that settled in PBEsol, whose conduction band lies too low. So four distorted starting structures were relaxed again at a k-point where that band lies 0.20 eV higher. None gave a settled structure with those electrons localised in the gap. A DX centre isn't ruled out."]}, "run_times": {"this_property": ["Our DFT code, r²SCAN single point (17 atoms, 40 k-points): 17 s on 4 vCPUs (AMD EPYC).", "Our DFT code, HSE06 single point with band energies (17 atoms, 49 k-points, bands at 4 k-points): 2.2 min on 16 vCPUs (AMD EPYC).", "Our DFT code, r²SCAN single point with band energies (17 atoms, 81 k-points, bands at 4 k-points): 24 s on 4 vCPUs (AMD EPYC).", "Our DFT code, r²SCAN DFPT Γ-point phonons, permittivity and Born charges with their ground state (17 atoms, 60 k-points, further k-points of its own for the field's response): 45 s on 16 vCPUs (AMD EPYC).", "pydefect, finite-size charge corrections, 17 runs: 2 to 6 s each on 4 vCPUs (AMD EPYC), summing to 47 s.", "Its runs, timed or not, include those on the perfect crystal, and the semilocal search for the defect's structures."]}}